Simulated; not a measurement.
{"step": "HI* → H* + I*", "covered_by": "I*, 8 in the cell, or 6.9 a nm²", "face": "NiSi₂(111)", "about": "Part of a network of reactions for the thermal atomic layer deposition of NiSi2 on itself. The slab was cut from the crystal at rev-vdW-DF2's lattice (a = 5.437 Å), and is 10.9 Å thick, with its lowest 50% of atoms held and Si outermost. In rev-vdW-DF2 it had the lowest surface energy of 18 endings of 9 low-index faces that aren't polar, each in its smallest cell, at chemical potentials midway between those of the film's equilibria with its two neighbouring solids. In rev-vdW-DF2's tests of this slab with Cl, CO and an adatom, a finer k-mesh than the energies' moved an energy of adsorption by up to 0.02 eV (2.5%), a wider cell (where the site was the same) by 0.009 eV (1.1%), and more held layers by 0.01 eV (1.2%), where the percentages are of those energies' mean size.", "method": "Plane-wave PAW DFT in our DFT code. rev-vdW-DF2 made the structures and vibrations, from starts that learned potentials proposed, and r²SCAN+rVV10, optB88-vdW and RPBE are single points on those structures. optB88-vdW is close kin to rev-vdW-DF2, so their agreement shows little. RPBE has no dispersion, so it binds large fragments too weakly, to the slab and to each other. A star marks what is adsorbed. Energies are electronic, with no zero-point energy unless they say so. PET-MAD ran with D3 dispersion. The slab is Ni36Si72, with its lowest 54 atoms held, in a cell of 1.15 nm² by 27.5 Å, with a dipole correction. Its k-mesh is 2×2 shifted for structures and 3×3 shifted for energies, which are extrapolated from a Gaussian smearing of 0.2 eV. Each energy had a search for lower electronic states. rev-vdW-DF2's also tested for a magnet, and the other methods have spin only where it found one. In a bond or a structure the slab's atoms are marked (s) and the layer's (l), and z is from the slab's highest atom under the layer alone. Atoms count as bonded within 1.22 times the sum of their covalent radii plus 0.1 Å, and hollows of different stacking aren't told apart. Wavenumbers are with the slab held still, so by the reduced mass the stretch of a bond to one of its atoms is too low, by up to about half where that atom is much the lighter. The layer is held still too, so the stretch of a heavy atom's bond to one of its light atoms can be several times too low. The layer's copies are spectators, and whatever the equation names is added to them. Every structure has that same count, which stay whole on the slab but are arranged anew, and its energy is taken against the layer alone, as its own search arranged it, which needn't be the lowest way. What is added can squeeze the spectators into the rest of a small cell, which can cost more than on a wide face at this coverage. Only a metal atom that is added, bare or in a complex, may bond to spectators, and not if one of its ligands is their like. Any other bond to one counts as another species, and so as another step. Whether such a layer would form, or last at a process's temperature, isn't tested here. Each reactant and product is at its lowest found, in a cell of its own with the whole layer.", "the_layer_alone_in_rev-vdW-DF2": {"copies_by_their_bonds": {"I to 1 Si": 8}}, "search": "The learned potential PET-MAD began 18 scans and 40 guesses with the bonds half made, tried tops in 64 further arrangements of the spectators, and refined the lowest. DFT tried 1 of its lowest paths, and a lower one may exist. Moves between sites, of the spectators too, are taken to be faster than the step.", "known_errors": ["Against 15 barriers of small molecules on Ru, Rh, Ir and NiAl, derived from measurements (three are those of functionals that match molecular beams, one of them RPBE), the mean absolute error was 0.41 eV (46% of the mean size) in rev-vdW-DF2, 0.50 (55%) in r²SCAN+rVV10, 0.35 (39%) in optB88-vdW and 0.16 (18%) in RPBE. On average rev-vdW-DF2 put the 7 from the gas 0.56 eV (77%) too low, the 5 splittings on the surface 0.29 eV (31%) too low and the 3 recombinations 0.28 eV (22%) too high. In rev-vdW-DF2, 29 differences between them of over 0.2 eV (0.87 on average) were 58% off, and 86% had the right sign. So rev-vdW-DF2 missed our pass mark (0.2 eV and 25%, with differences under 50% off and 85% right in sign). RPBE met it. Trends between faces are barely tested. No measured case had a halogen, a precursor or a large ligand, or was on Mo or a silicide.", "That check is of clean faces. Among spectators only two values were checked, water's binding among O on Ru and CO's barrier to burning among O on Rh (with 0.44 of a layer, against the measured 0.5), and the mean absolute error was 0.18 eV (20% of the mean size) in rev-vdW-DF2, 0.33 (37%) in r²SCAN+rVV10, 0.18 (21%) in optB88-vdW and 0.27 (30%) in RPBE. These are too few for a pass.", "A lower arrangement may exist. A fragment that is no step's reactant has seldom had such a start.", "Of 161 random states and tops on covered faces, a search twice as long from another seed found one lower by over 0.1 eV for 29 (18%), by 1.12 eV at most, and only a higher one for 25. It found one for 1 of the 2 that had none.", "In 14 random cases with no spin in the narrower cells, VASP's r²SCAN+rVV10 gave the saddles' heights over their two ends within 0.008 eV of this program's on average (1.0% of their mean size), and 0.04 eV at worst."], "outcome": "The top is a saddle that was converged on DFT's forces, with a negative curvature along its mode. DFT relaxations from its two sides gave the structures before and after it. Those could stop at 0.05 eV/Å, so either may be a shelf and no true minimum.", "top_above_the_reactants_eV": {"covered": {"rev-vdW-DF2": 0.5, "r²SCAN+rVV10": 0.52, "optB88-vdW": 0.51, "RPBE": 0.76, "range": "0.26 eV, 45% of their mean size (0.02 eV without RPBE)"}}, "top_above_the_free_molecule_eV": {"covered": {"rev-vdW-DF2": 0.18, "r²SCAN+rVV10": 0.15, "optB88-vdW": 0.11, "RPBE": 0.96, "range": "0.85 eV, 243% of their mean size (0.07 eV without RPBE)", "signs": "agree"}, "clean": {"r²SCAN+rVV10": -0.07, "optB88-vdW": -0.12, "RPBE": 0.33}}, "top_above_the_products_eV": {"covered": {"rev-vdW-DF2": 1.36, "r²SCAN+rVV10": 1.59, "optB88-vdW": 1.35, "RPBE": 1.23, "range": "0.36 eV, 26% of their mean size (0.24 eV without RPBE)"}, "clean": {"r²SCAN+rVV10": 1.84, "optB88-vdW": 1.64, "RPBE": 1.58}}, "reaction_energy_eV": {"covered": {"rev-vdW-DF2": -0.86, "r²SCAN+rVV10": -1.07, "optB88-vdW": -0.84, "RPBE": -0.47, "range": "0.60 eV, 74% of their mean size (0.23 eV without RPBE)", "signs": "agree"}}, "rise_of_the_top_from_the_clean_face_eV": {"r²SCAN+rVV10": 0.21, "optB88-vdW": 0.23, "RPBE": 0.63, "signs": "agree"}, "rates": {"about": "By transition-state theory, at kT/h over the highest in free energy of the top and the two sides, with no tunnelling, diffusion or count of equivalent paths. Where two fragments meet, a constant is per site, and is to be multiplied by both coverages. The adsorbate's atoms vibrate harmonically on a rigid slab, with imaginary modes and those under 50 cm⁻¹ raised to that, which understates the entropy of what is loosely bound. They leave out the layer's own vibrations and the entropy of its arrangements.", "°C": [200, 300, 400], "forward": {"rev-vdW-DF2_zero_point_change_to_the_top_eV": -0.01, "rev-vdW-DF2_prefactor_over_the_top_at_300_°C_per_s": "2.6e+12", "log10_rate_constant_per_s": {"rev-vdW-DF2": [7.3, 8.2, 8.8], "r²SCAN+rVV10": [7.0, 7.9, 8.6], "optB88-vdW": [7.2, 8.1, 8.7], "RPBE": [4.4, 5.8, 6.8], "range": [2.9, 2.4, 2.0], "range_without_RPBE": [0.3, 0.3, 0.2]}}, "backward": {"rev-vdW-DF2_zero_point_change_to_the_top_eV": -0.05, "rev-vdW-DF2_prefactor_over_the_top_at_300_°C_per_s": "3.6e+13", "log10_rate_constant_per_s": {"rev-vdW-DF2": [-0.4, 2.1, 3.8], "r²SCAN+rVV10": [-2.9, 0.0, 2.1], "optB88-vdW": [-0.3, 2.2, 3.9], "RPBE": [0.9, 3.2, 4.8], "range": [3.8, 3.2, 2.7], "range_without_RPBE": [2.6, 2.2, 1.8]}}, "from_the_gas": {"about": "Of an ideal gas that is trapped at every collision, and then either leaves or takes this step, on 15 sites a nm². It assumes a free way to where the path begins, which may be a ready hole in the layer, so the real chance may be orders of magnitude lower.", "collisions_per_site_and_s_at_10_Pa": [7100.0, 6500.0, 6000.0], "log10_chance_per_collision_if_the_way_in_is_free": {"rev-vdW-DF2": [-4.2, -3.8, -3.4], "r²SCAN+rVV10": [-3.9, -3.5, -3.2], "optB88-vdW": [-3.5, -3.2, -2.9], "RPBE": [-12.6, -10.6, -9.3], "range": [9.1, 7.4, 6.4], "range_without_RPBE": [0.7, 0.6, 0.5]}}}, "in_rev-vdW-DF2": {"apart": {"HI*": "it lies clear of the slab", "H*": "H to 1 Si", "I*": "I to 1 Si"}, "along_the_path": {"before": {"eV_against_the_top_on_the_structures_mesh": -0.46, "parting_I1–H2_Å": 1.66, "bonded": "no bond to the slab"}, "top": {"eV_against_the_top_on_the_structures_mesh": 0.0, "parting_I1–H2_Å": 2.58, "bonded": "H to 1 Si"}, "after": {"eV_against_the_top_on_the_structures_mesh": -0.89, "parting_I1–H2_Å": 2.71, "bonded": "I to 1 Si; H to 1 Ni and 1 Si"}}, "at_the_top": {"bonds_to_the_slab_Å": {"H2–Si(s)": [1.55]}, "bader_charge_e": -0.8, "bader_charges_e": {"I1": -0.32, "H2": -0.48}, "work_function_eV": {"the_layer_alone": 4.98, "with_it": 5.33}, "wavenumbers_cm-1": "587i 40 41 44 544 1728", "to_the_nearest_spectators_Å": ["I1–I(l) 3.91", "I1–I(l) 3.91", "I1–I(l) 3.92"], "structure_Å": "I1 0.00 0.00 3.54; H2 -0.77 0.45 1.13; Si(s) 0.12 -0.07 -0.03; I(l) -1.85 3.26 2.43; I(l) -3.75 -0.02 2.43; I(l) -1.83 -3.29 2.45"}}, "notes": ["In RPBE the reactant lies above the free molecule at this structure, so barriers and rates from that state mean little there."], "doubts": ["The barrier to getting through the layer from the gas has no estimate here, and may be what limits this step.", "Some of these results are doubtful; see the notes after them."], "notes_on_the_results": {"doubts": ["In rev-vdW-DF2 2 of 4 starts of HI* didn't stay as they were. The lowest of those bonded to a spectator, or changed or pushed off one, 0.08 eV below the given state, which may be short-lived."]}, "run_times": ["a search for a fragment's layers with the learned potential PET-MAD (119 atoms): 1,634 s on 16 vCPUs (AMD EPYC).", "anneals by molecular dynamics, and relaxations with a learned potential, and not DFT (116 atoms): 94 s on one shared H100.", "relaxations with a learned potential, and not DFT (116 atoms): 1 s on one shared H100.", "rev-vdW-DF2 relaxation of a slab in our DFT code (116 atoms): 158 s on 16 vCPUs (Intel Xeon).", "rev-vdW-DF2 single point on a slab in our DFT code, with a search for lower electronic states, 3 runs (116 to 118 atoms): 65 to 636 s each on 16 vCPUs (AMD EPYC, Intel Xeon).", "a search for a fragment's poses with the learned potential PET-MAD (110 atoms): 210 s on 16 vCPUs (AMD EPYC).", "a search for a step's saddles with the learned potential PET-MAD, 2 runs (110 to 118 atoms): 1,996 to 2,018 s each on 16 vCPUs (AMD EPYC).", "a search for a fragment's poses among spectators with the learned potential PET-MAD (118 atoms): 638 s on 16 vCPUs (Intel Xeon).", "rev-vdW-DF2 search for a saddle and its ends in our DFT code, with the learned potential PET-MAD choosing the steps (118 atoms): 531 s on 16 vCPUs (AMD EPYC).", "r²SCAN+rVV10 single point on a slab in our DFT code, with a search for lower electronic states, 2 runs (116 to 118 atoms): 174 to 238 s each on 16 vCPUs (AMD EPYC).", "optB88-vdW single point on a slab in our DFT code, with a search for lower electronic states, 2 runs (116 to 118 atoms): 53 to 79 s each on 16 vCPUs (AMD EPYC).", "RPBE single point on a slab in our DFT code, with a search for lower electronic states, 2 runs (116 to 118 atoms): 85 to 93 s each on 16 vCPUs (AMD EPYC, Intel Xeon).", "rev-vdW-DF2 force constants of an adsorbate by finite differences in our DFT code (118 atoms): 314 s on 16 vCPUs (Intel Xeon)."]}